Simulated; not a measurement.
{"formula": "Zn2PaI8", "space_group": "C2/m", "property": "orbital make-up of the electronic states", "method": {"name": "r²SCAN+rVV10, with Löwdin's projections of the states", "program": "our DFT code", "known_error": "In our tests on 61 crystals, our DFT code and VASP agreed within 0.05 eV on a centre and 1 point on a share nine times in ten, but another choice of orbitals often changes a share by 10 to 60% of itself, and typically moves a centre by 0.1 eV, or by 0.3 for an early metal's d and 0.7 for a metal's p."}, "notes": ["Our DFT code projects the states on free atoms' orbitals, made orthogonal by Löwdin's method, and our own script averages over energy, so counts and shares are approximate.", "A shell's centre is the mean energy of the middle 80% of its filled states, over all its element's atoms, and its marks are the means around their 10% and 90% points. Its count includes its share of the bonds, so a formally empty shell has one too.", "In our tests against measurement (in arXiv:1505.05245 and arXiv:2007.11150), r²SCAN put the d states of Zn and Cd 1.6 to 3.2 eV too high.", "In reality the 5f states of Pa are much changed by spin–orbit coupling and by correlation, which are left out, so their figures are only a rough guide.", "The shares of the highest filled and the lowest empty state are means over any states that are degenerate with them. Those within 0.3 eV can differ, since a flatter band nearby can outweigh that state.", "The rest of the states lies in shells that aren't named, such as most elements' outer s, or in no orbital, as between the atoms. Most metals' empty p shells aren't projected on, so their neighbours' counts and shares take in part of that weight.", "The d shell of Pa is wide enough to take in part of the neighbours' states, so its weight in the filled states can be too high.", "These states are calculated without spin–orbit coupling, which would split I 5p.", "The remaining notes are on the crystal's structure and ground state.", "Few compounds of Pa have been made, so a missing competing phase is likelier than usual.", "A partly filled 5f shell has several states in r²SCAN, and a calculation can end in one that is up to 0.1 eV per atom above the lowest, with another gap and another ranking of the magnetic orders.", "r²SCAN puts the filled 5f levels of protactinium too high and the empty ones too low, so the real gap may be much wider than r²SCAN's, as it was by 1.5 to 2 eV in our tests of three dioxides.", "With spin–orbit coupling a gap in r²SCAN+rVV10 is usually too narrow, so it needn't be nearer the real one than the gap without.", "r²SCAN+rVV10 can choose the wrong magnetic order, or give one to a crystal that really has none."], "caution": "The crystal's structure or ground state is in some doubt; see the notes after the results.", "structure": {"cell": {"a": 9.568, "b": 11.45, "c": 10.565, "beta": 113.45}, "sites": [["Zn", "4i", 0.0272, 0, 0.3558], ["Pa", "2a", 0, 0, 0], ["I", "4i", 0.2302, 0, 0.6101], ["I", "4i", 0.3256, 0, 0.0515], ["I", "8j", 0.0565, 0.1875, 0.2257]], "relaxed_in": "r²SCAN+rVV10", "starting_structure": "a calculated one from the Alexandria database"}, "values": {"filled_shells": {"Zn 3d": {"electrons_per_atom": 10.0, "centre_eV": -7.68, "lower_mark_eV": -7.8, "upper_mark_eV": -7.6}, "Pa 6d": {"electrons_per_atom": 2.4, "centre_eV": null, "lower_mark_eV": null, "upper_mark_eV": -2.3}, "Pa 5f": {"electrons_per_atom": 1.9, "centre_eV": -0.88, "lower_mark_eV": -2.7, "upper_mark_eV": 0.0}, "I 5p": {"electrons_per_atom": 5.3, "centre_eV": -2.77, "lower_mark_eV": -4.4, "upper_mark_eV": -1.7}}, "shares_within_0.3_eV_of_the_valence_band_top_percent": {"Pa 5f": 99}, "shares_within_0.3_eV_of_the_conduction_band_bottom_percent": {"Pa 5f": 85, "I 5p": 12, "the rest": 3}, "shares_of_the_highest_filled_state_percent": {"Pa 5f": 99}, "shares_of_the_lowest_empty_state_percent": {"Pa 5f": 86, "I 5p": 11, "the rest": 3}}, "ground_state": {"method": "r²SCAN+rVV10", "program": "our DFT code", "energy_above_hull_meV_per_atom": 56, "magnetic_order": "antiferromagnetic", "kind_of_order_is_decided_in_this_method": false}, "notes_on_the_results": {"notes": ["Part of Pa 6d lies far down, among the s bands, which pull its lower mark down to −12.9 eV, and can pull its centre too, which comes out at −4.42 eV, so neither is given as a value.", "Energies are from the valence-band top, and states are counted down to −12 eV, or −17 for Zn 3d, Pa 6d and I 5p. A shell may have gaps between its marks, so its centre is a mean and needn't be a level. Weight in a distant band can pull a mark far out, and the centre too.", "The remaining notes are on the crystal's structure and ground state.", "The ground state's moments on protactinium are the spins alone, without the orbital moments that spin–orbit coupling brings. The real moments on protactinium, and their order, may be quite different, or they may vanish.", "The magnetic order is undecided, since the lowest states are too close to rank with confidence. The spins lie 7.5 Å or more apart and hardly couple, so they would be paramagnetic at all but the lowest temperatures.", "The ground state's band edges weren't searched for again with spin–orbit coupling, so its gap with that may be too wide."]}, "run_times": {"this_property": ["Our DFT code, r²SCAN+rVV10 single point with density of states (22 atoms, 36 k-points, 192-point k-mesh for the density of states, spin-polarised): 12 min on 16 vCPUs (Intel Xeon)."]}}